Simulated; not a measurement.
{"series": "The residual resistivity of amorphous Ni–Al–O with Ni:Al about 3:2", "what_changes": "the share of O", "about": "These values are gathered from the members' own records, and the series may have further members that aren't given here. A pair of members is compared in the methods that have both. The methods disagree on it if two put it in opposite orders, each by more than any stated margin, and it's otherwise too close to tell if one is within that margin. Signs are counted likewise. A percentage is null where the mean size is within the margin. Agreement between methods doesn't show that they're right.", "quantities": [{"quantity": "the residual resistivity, in µΩ·cm", "methods_and_checks": ["The Kubo–Greenwood formula on plane-wave DFT in VASP, with our own extrapolation from an added scattering rate η to none, in three glasses of about 140 atoms that a learned potential quenched, with their atoms at rest after relaxations by a learned potential and then PBEsol. The cells' scatter leaves a value unsure by several per cent or more, in all the methods alike, so close members' order is unsure. We haven't tested the size of the glass's cell, or the speed of its quench. This method missed its lab check on glasses. r²SCAN (or PBEsol, for one with moments) was off by a factor of 1.5 on average, where our limit for passing is 1.35, against the measured resistivities of 14 amorphous alloys of transition metals with Si, Al or N. It was too low for 12 of them, and sevenfold too low for the richest in Si. It also put two of Ti with Si in the wrong order, among three pairs that differ only in composition. All were of two elements, only one had N, and none had Cu, Ru, Rh, Ir, B, C, O or two transition metals."], "members": [{"member": "10.0 at.% O", "note": "Its elements have begun to part, on the scale of the whole cell, so the value may depend on the cell's size.", "r²SCAN": 127.0, "PBEsol": 121.0, "LDA": 119.0}, {"member": "25.0 at.% O", "note": "Its moments began parallel, and its electrons' spins never flip. Unaligned moments or spin–orbit coupling could raise the value. r²SCAN tends to overestimate metals' moments. Its elements have begun to part, on the scale of the whole cell, so the value may depend on the cell's size.", "PBEsol": 227.0, "r²SCAN": 231.0, "LDA": 227.0}, {"member": "40.0 at.% O", "note": "In PBEsol, r²SCAN and LDA the cells have so few levels near the Fermi level, in one spin, that the extrapolation is doubtful. Its moments began parallel, and its electrons' spins never flip. Unaligned moments or spin–orbit coupling could raise the value. r²SCAN tends to overestimate metals' moments. Above about 300 µΩ·cm, localisation and the functionals' too small gaps matter, so the true value may be far higher. Its elements have begun to part, on the scale of the whole cell, so the value may depend on the cell's size. A glass has a void, whose middle is 3.1 Å from any atom.", "PBEsol": 693.0, "r²SCAN": 705.0, "LDA": 651.0}], "agreement": {"margin": 10.0, "all methods": {"on_each_member's_sign": {"agree": 3, "disagree": 0}, "on_each_pair's_order": {"agree": 3, "disagree": 0}}, "PBEsol against r²SCAN": {"on_each_member's_sign": {"agree": 3, "disagree": 0}, "on_each_pair's_order": {"agree": 3, "disagree": 0}, "mean_difference": -7.33, "mean_absolute_difference_as_percent_of_the_mean_size": 2.1, "mean_absolute_difference_in_changes_between_members_as_percent_of_their_mean_size": 1.4}, "LDA against r²SCAN": {"on_each_member's_sign": {"agree": 3, "disagree": 0}, "on_each_pair's_order": {"agree": 3, "disagree": 0}, "mean_difference": -22.0, "mean_absolute_difference_as_percent_of_the_mean_size": 6.2, "mean_absolute_difference_in_changes_between_members_as_percent_of_their_mean_size": 8.7}}}]}